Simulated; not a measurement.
{"formula": "Hf3Ge2", "space_group": "P4/mbm", "property": "relaxed structure and ground state", "method": {"name": "PBE", "program": "VASP 6.6.1", "in_general": "The crystal is relaxed with density functional theory in VASP, a plane-wave PAW code, using PBE, a GGA functional, with spin. DFT starts from a learned potential's guess (PET-MAD or PET-OMat) where that lies near the starting structure, and from the starting structure too where the guess goes far. A few collinear magnetic orders are tried wherever a moment survives, and the relaxation keeps the starting symmetry unless such an order lowers it. All this is at 0 K, for perfectly ordered crystals, without zero-point energy, spin–orbit coupling, a Hubbard U or long-range dispersion forces. VASP gives the energies, forces and stresses, and our own optimiser moves the atoms and the cell, with the stress corrected for the finite cutoff."}, "values": {"volume_Å3_per_atom": 19.02, "density_g_per_cm3": 11.89, "formation_energy_eV_per_atom": -0.69, "band_gap_eV": 0.0, "magnetic_order": "none"}, "structure": {"cell": {"a": 7.164, "c": 3.706}, "sites": [["Hf", "2a", 0, 0, 0], ["Hf", "4h", 0.1697, 0.6697, 0.5], ["Ge", "4g", 0.3686, 0.8686, 0]], "relaxed_in": "PBE", "starting_structure": "a calculated one from the Materials Project", "before_relaxation": {"space_group": "P4/mbm", "cell": {"a": 7.1, "c": 3.701}, "sites": [["Hf", "2a", 0, 0, 0], ["Hf", "4h", 0.17, 0.67, 0.5], ["Ge", "4g", 0.3695, 0.8695, 0]]}}, "notes_on_the_results": {"notes": ["Relaxed Hf₃Ge₂: space group P4/mbm, 10 atoms in the primitive cell, 19.02 Å³ per atom, 11.89 g/cm³", "Neighbours: Hf1 has 4 Ge at 2.80 Å and 10 Hf (8 at 3.24 and 2 at 3.71 Å). Hf2 has 6 Ge (2 at 2.74 and 4 at 2.86 Å) and 5 Hf (4 at 3.24 and 1 at 3.44 Å). Ge has 1 Ge at 2.66 Å and 8 Hf (2 at 2.74, 2 at 2.80 and 4 at 2.86 Å).", "Formation energy: −0.690 eV per atom, from hcp Hf (space group P6_3/mmc) and Ge (space group Fd-3m).", "Magnetism: no moments. No lower state came from starting with parallel spins.", "Band gap (PBE): none, so it is a metal. The density of states at the Fermi level, averaged over about 0.1 eV, is 0.71 per eV per atom."]}, "run_times": {"this_calculation": ["VASP, PBE single point, 4 runs (10 atoms): from 26 s (160 k-points, light settings) to 3.1 min (160 k-points, spin-polarised, light settings) on 16 vCPUs, summing to 5.0 min.", "The learned potential PET-OMat, finite-difference Hessian to precondition DFT's relaxation (10 atoms): 9 s on 4 vCPUs (AMD EPYC).", "VASP, PBE relaxation (10 atoms, 108 k-points, 3 steps): 80 s on 16 vCPUs (Intel Xeon).", "VASP, PBE single point with band energies (10 atoms, 224 k-points, bands at 74 k-points): 6.2 min on 16 vCPUs (Intel Xeon).", "Together these used 3.4 vCPU-hours."]}}